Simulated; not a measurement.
{"material": "ZnO with Mn on 4.17% of the cation sites, stress-free", "wanted": "its permittivity, stiffness and piezoelectric constants", "series": ["ZnO with 2 X on cation sites, in a cell of 48 formula units, stress-free: the element X changes", "ZnO with n Mn on cation sites, in a cell of 48 formula units, stress-free: the number n changes"], "method": "Plane-wave PAW DFT in our DFT code, at 0 K, in a neutral periodic cell of 48 formula units, Zn46Mn2O48, with a smooth cutoff centred at 570 eV (510 in HSE06). Structures were searched with the learned potential PET-MAD, and relaxed on the forces of r²SCAN+rVV10. The cations are in one fixed quasi-random arrangement. The cell's a and c are relaxed, and it keeps its hexagonal shape. The moments of Mn start high and parallel, and there is no Hubbard U. Values in r²SCAN, PBEsol, LDA and HSE06 are each relaxed again in that functional, on its own lattice. Gaps are between the last filled and the first empty level on four k-points that include Γ, after a search for lower electronic states. Optical permittivities and Born charges are by perturbation theory, on k-points that our DFT code refines. The ions' harmonic response, the stiffness and the Berry phases are by finite differences on a shifted 2×2×2 k-mesh, and in HSE06 on those four points.", "definitions": "Permittivities are relative and at fixed strain, stiffnesses are at fixed field, and piezoelectric constants are the proper ones. All are those of one domain, with no part from moving walls, hopping defects or a change of phase. Axis 3 is c, from a cation to the anion that it bonds along c, and the tensors are averaged about it. d33f = e33/C33 and e31f = e31 − e33·C13/C33 are a clamped film's, kt² = e33²/(e33² + ε₀·ε33·C33), and the sound speed is the longitudinal one at open circuit. The effective polar frequency is that at which one vibration with all the Born charges' strength would give the ions' part of the permittivity. The shifts are means along axis 3, for a field or a strain along it, and linearity is tested only there. Coordinations are Hoppe's effective ones.", "known_errors": ["Mean errors of r²SCAN+rVV10 against measurements at room temperature, with marks that were set beforehand: undoped wurtzites' stiffness, 5% on 15 values (mark 10%); undoped wurtzites' piezoelectric constants, 17% on 6 values (mark 20%); undoped wurtzites' static permittivity, 8% on 5 values (mark 15%); d33 in wurtzite alloys other than AlScN, 57% on 4 values (mark 30%), which misses; their gain in d33, 37% on 6 changes with doping (mark 50%); wurtzites' optical permittivity, 12% on 11 values (mark 10%) and 37% on 5 changes with doping (mark 50%), which misses.", "For ZnO and its alloys alone, the sizes were off by these amounts: static permittivity +12 to +18% (2 values); constants e +9 to +43% (3 values); constants d +71 to +122% (2 values); stiffness −19 to +14% (5 values); optical permittivity +13 to +20% (7 values).", "Most alloys' measured values are films' or resonators', and laboratories differ by up to about half, so that error may not all be the method's. Strained films, GaN's piezoelectric constants and hosts other than AlN, GaN and ZnO weren't checked against measurements.", "Against denser k-meshes, in three alloys, the semilocal permittivities, stiffnesses and e33 moved by 0.2% at most, and the shears' e by under 2%.", "In 8 polar cells VASP, along our DFT code's patterns of shifts, differed on average by 12.6% in the ions' part of ε33, 1.2% in e33 and 0.3% in C33.", "In 12 nitride alloys, the standard deviation between two or three quasi-random arrangements was 0 to 8% in e33, 1 to 12% in d33f and 0 to 5% in ε33."], "doubts": ["Some of these results are doubtful; see the notes after them."], "phases": {"wurtzite": {"static_permittivity_33": {"r²SCAN": 9.9, "HSE06": 9.07}, "static_permittivity_11": {"r²SCAN": 9.08, "HSE06": 8.14}, "optical_permittivity_33": {"r²SCAN": 4.6, "HSE06": 3.79}, "optical_permittivity_11": {"r²SCAN": 4.56, "HSE06": 3.74}, "e33_C_per_m2": {"r²SCAN": 1.27, "HSE06": 1.16}, "e31_C_per_m2": {"r²SCAN": -0.64, "HSE06": -0.57}, "e15_C_per_m2": {"r²SCAN": -0.5, "HSE06": -0.43}, "d33_pm_per_V": {"r²SCAN": 12.0, "HSE06": 10.2}, "d31_pm_per_V": {"r²SCAN": -6.0, "HSE06": -5.0}, "d15_pm_per_V": {"r²SCAN": -13.4, "HSE06": -10.3}, "d33f_pm_per_V": {"r²SCAN": 5.81, "HSE06": 5.39}, "e31f_C_per_m2": {"r²SCAN": -1.3, "HSE06": -1.13}, "thickness_coupling_kt2_percent": {"r²SCAN": 7.7, "HSE06": 7.2}, "C33_GPa": {"r²SCAN": 218, "HSE06": 216}, "C11_GPa": {"r²SCAN": 207, "HSE06": 210}, "C12_GPa": {"r²SCAN": 128, "HSE06": 120}, "C13_GPa": {"r²SCAN": 113, "HSE06": 105}, "C44_GPa": {"r²SCAN": 37, "HSE06": 42}, "sound_speed_along_c_km_per_s": {"r²SCAN": 6.46, "HSE06": 6.44}, "gap_eV": {"r²SCAN+rVV10": 0.29, "r²SCAN": 0.34, "PBEsol": 0.0, "LDA": 0.0, "HSE06": 1.86}, "lattice_constants_A": {"r²SCAN+rVV10": [3.231, 5.204], "r²SCAN": [3.241, 5.22], "PBEsol": [3.233, 5.222], "LDA": [3.191, 5.162], "HSE06": [3.255, 5.228]}, "no_value": {"r²SCAN+rVV10": "Its gap is under 0.3 eV, so no response was calculated.", "PBEsol": "Its gap is under 0.3 eV, so no response was calculated.", "LDA": "Its gap is under 0.3 eV, so no response was calculated."}, "what_explains_them_in_r²SCAN+rVV10": {"c_over_a": 1.611, "mean_u": 0.3796, "least_and_most_buckling_of_a_column_A": [0.59, 0.63], "volume_per_cation_site_A3": 23.52, "density_g_per_cm3": 5.714, "by_element": {"Zn": {"coordination": 4.0, "bond_A": 1.967, "bader_charge_e": 1.29}, "Mn": {"coordination": 4.0, "bond_A": 2.029, "bader_charge_e": 1.43}, "O": {"coordination": 4.0, "bond_A": 1.969, "bader_charge_e": -1.29}}, "moment_muB": 10.0}}}, "changes": {"from": "ZnO, stress-free", "the wurtzite phase's static permittivity along c": {"r²SCAN": 0.25, "HSE06": 0.03, "methods_agree_on_the_sign": "too close to tell"}, "the wurtzite phase's e33, in C/m²": {"r²SCAN": 0.01, "HSE06": 0.0, "methods_agree_on_the_sign": "too close to tell"}, "the wurtzite phase's d33 with its plane clamped, in pm/V": {"r²SCAN": 0.1, "HSE06": 0.09, "methods_agree_on_the_sign": "yes"}, "the wurtzite phase's thickness coupling kt², in %": {"r²SCAN": -0.1, "HSE06": 0.1, "methods_agree_on_the_sign": "too close to tell"}, "the wurtzite phase's C33, in GPa": {"r²SCAN": -3, "HSE06": -3, "methods_agree_on_the_sign": "yes"}}, "r²SCAN+rVV10_structure_of_the_wurtzite_phase": {"cell_A": [[9.693, 0.0, 0.0], [0.0, 11.192, 0.0], [0.0, 0.0, 10.408]], "fractional_positions": {"Zn": "0.9998 0.0004 0.9999; 0.1661 0.2505 0.9998; 0.0008 0.1669 0.2504; 0.1665 0.4173 0.2500; 0.9995 0.0001 0.5000; 0.1660 0.2519 0.5002; 0.0003 0.1667 0.7497; 0.1667 0.4171 0.7501; 0.9999 0.5000 0.0001; 0.1666 0.7493 0.0000; 0.0005 0.6666 0.2501; 0.1657 0.9158 0.2481; 0.9991 0.4998 0.5000; 0.1656 0.7487 0.4998; 0.0002 0.6663 0.7498; 0.1659 0.9161 0.7517; 0.3331 0.0002 0.0002; 0.5004 0.2501 0.0000; 0.3325 0.1680 0.2486; 0.4995 0.4154 0.2500; 0.5007 0.2513 0.5000; 0.3332 0.1676 0.7517; 0.4994 0.4166 0.7500; 0.3333 0.4999 0.0002; 0.4991 0.7499 0.9983; 0.3325 0.6665 0.2504; 0.4999 0.9174 0.2483; 0.3335 0.5000 0.4996; 0.5003 0.7492 0.5018; 0.3329 0.6664 0.7496; 0.5007 0.9169 0.7517; 0.6671 0.0005 0.0001; 0.8335 0.2496 0.0001; 0.6667 0.1667 0.2500; 0.8340 0.4150 0.2499; 0.6675 0.9999 0.4998; 0.8333 0.2493 0.4999; 0.6665 0.1668 0.7498; 0.8339 0.4159 0.7502; 0.6668 0.4989 0.9983; 0.8343 0.7507 0.9983; 0.8344 0.9180 0.2501; 0.6675 0.4988 0.5020; 0.8341 0.7507 0.5016; 0.6670 0.6665 0.7502; 0.8334 0.9173 0.7497", "Mn": "0.3331 0.0003 0.4998; 0.6669 0.6664 0.2500", "O": "0.0004 0.0012 0.1892; 0.1659 0.2512 0.1893; 0.0005 0.1668 0.4402; 0.1662 0.4181 0.4396; 0.0005 0.0000 0.6897; 0.1668 0.2504 0.6899; 0.0001 0.1668 0.9392; 0.1666 0.4170 0.9397; 0.9995 0.5000 0.1898; 0.1666 0.7492 0.1893; 0.9989 0.6660 0.4398; 0.1620 0.9139 0.4375; 0.9999 0.4998 0.6896; 0.1665 0.7501 0.6895; 0.0003 0.6662 0.9392; 0.1664 0.9162 0.9412; 0.3324 0.0009 0.1905; 0.5002 0.2493 0.1894; 0.3331 0.1721 0.4379; 0.5007 0.4177 0.4398; 0.3331 0.0002 0.6953; 0.4998 0.2499 0.6897; 0.3331 0.1671 0.9411; 0.4993 0.4165 0.9394; 0.3336 0.4999 0.1900; 0.4953 0.7519 0.1873; 0.3335 0.6669 0.4402; 0.5046 0.9139 0.4377; 0.3332 0.5000 0.6893; 0.4999 0.7503 0.6914; 0.3328 0.6661 0.9390; 0.5003 0.9172 0.9410; 0.6672 0.0002 0.1896; 0.8338 0.2487 0.1897; 0.6664 0.1666 0.4399; 0.8332 0.4158 0.4397; 0.6665 0.0001 0.6896; 0.8334 0.2496 0.6895; 0.6668 0.1669 0.9394; 0.8341 0.4160 0.9396; 0.6669 0.4947 0.1875; 0.8381 0.7529 0.1875; 0.6676 0.6658 0.4455; 0.8335 0.9166 0.4397; 0.6669 0.4994 0.6915; 0.8337 0.7504 0.6912; 0.6669 0.6665 0.9404; 0.8334 0.9175 0.9391"}}, "notes_on_the_results": {"doubts": ["In r²SCAN the wurtzite phase's gap is under 0.6 eV, where a functional's error in the gap can weigh heavily on the responses."]}, "run_times": ["one phase's search with PET-MAD, and its r²SCAN+rVV10 relaxations in our DFT code, 2 runs (96 atoms): 231 to 344 s each on 8 vCPUs (Intel Xeon).", "r²SCAN+rVV10 relaxations and responses to fields and strains, for 1 phase, in our DFT code (96 atoms): 705 s on 16 vCPUs (Intel Xeon).", "the phases relaxed again in r²SCAN, in our DFT code, with steps from PET-MAD (96 atoms): 205 s on 8 vCPUs (Intel Xeon).", "r²SCAN relaxations and responses to fields and strains, for 1 phase, in our DFT code (96 atoms): 180 s on one H100.", "the phases relaxed again in PBEsol, in our DFT code, with steps from PET-MAD (96 atoms): 82 s on 8 vCPUs (Intel Xeon).", "PBEsol relaxations and responses to fields and strains, for 1 phase, in our DFT code (96 atoms): 470 s on 16 vCPUs (Intel Xeon).", "the phases relaxed again in LDA, in our DFT code, with steps from PET-MAD (96 atoms): 89 s on 8 vCPUs (Intel Xeon).", "LDA relaxations and responses to fields and strains, for 1 phase, in our DFT code (96 atoms): 208 s on 16 vCPUs (AMD EPYC).", "HSE06 relaxations and responses to fields and strains, for 1 phase, in our DFT code (96 atoms): 521 s on one H100."]}